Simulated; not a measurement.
{"formula": "MnPtTiO6", "space_group": "P-31c", "property": "relaxed structure and formation energy", "method": {"name": "r²SCAN+U (U = 1.7 eV on Mn and 1.4 eV on Ti)", "program": "dft", "known_error": "On oxides and halides with a U in our tests, it missed measured formation enthalpies by 0.03 eV per atom and volumes by 1% on average. Its competing phases and elements may have used any of our builds. Put on one zero, their energies agreed within 0.13 meV per atom in nine of ten, but about one magnetic run in fifty ended in another state."}, "notes": ["A learned potential took the relaxation's first steps, and DFT finished it. No distortion of lower symmetry was looked for, except any that an order of spins or orbitals brings, so the crystal may be unstable against one.", "The values with spin–orbit coupling rest on a further run, with no atom moved and the spins started along c. All the others leave it out.", "The hull is built from a list of measured and predicted phases of these elements, in the same method. Most of those were relaxed by a learned potential and then loosely by DFT, which in a few left the potential's cell as it was.", "The energies of the metals with a U, and of O₂, F₂ and Cl₂, each have a shift that is fitted to measured formation enthalpies.", "The formation energy is relative to Mn's fitted energy, fcc Pt, Ti's fitted energy and O₂'s fitted energy.", "Our list of phases has no other structure of this formula, so none was compared.", "In our tests on oxides, the gap in r²SCAN with a U missed measured ones by 0.5 eV on average, and was about as often too wide as too narrow.", "r²SCAN+U can choose the wrong magnetic order, or give one to a crystal that really has none."], "values": {"formation_energy_eV_per_atom": -1.851, "energy_above_hull_meV_per_atom": 102, "band_gap_eV": 1.05, "gap_is_direct": false, "least_direct_gap_eV": 1.2, "density_g_per_cm3": 7.32, "volume_Å3_per_atom": 9.93, "magnetic_order": "antiferromagnetic", "kind_of_order_is_decided_in_this_method": true, "net_moment_μB_per_formula_unit": 0.0, "formation_energy_with_spin_orbit_eV_per_atom": -1.861, "band_gap_with_spin_orbit_eV": 0.99, "dimensions_of_bonding": 3, "is_polar": false, "nearest_neighbours_Å": {"Mn–O": 1.92, "Ti–O": 1.95, "Pt–O": 2.01}, "neighbours": {"Mn": "6 O at 1.92 Å [MnO₆ octahedron]", "Pt": "6 O at 2.01 Å [PtO₆ octahedron, angles 87 to 93°]", "Ti": "6 O at 1.95 Å [TiO₆ octahedron]", "O": "1 Mn at 1.92 Å, 1 Ti at 1.95 Å and 1 Pt at 2.01 Å"}, "shortest_distances_of_other_pairs_Å": {"Pt–Ti": 2.82, "Mn–Pt": 3.55, "Mn–Ti": 3.55}, "lowest_mixture_of_other_formulas": [{"formula": "MnO2", "space_group": "P4_2/mnm", "share_of_atoms": 0.333, "formation_energy_eV_per_atom": -1.836, "structure_is_from": "the Materials Project"}, {"formula": "PtO2", "space_group": "Pnnm", "share_of_atoms": 0.333, "formation_energy_eV_per_atom": -0.724, "structure_is_from": "the Materials Project"}, {"formula": "TiO2", "space_group": "I4_1/amd", "share_of_atoms": 0.333, "formation_energy_eV_per_atom": -3.301, "structure_is_from": "the Materials Project"}], "energy_above_that_mixture_meV_per_atom": 102}, "structure": {"cell": {"a": 4.892, "c": 8.624}, "sites": [["Mn", "2b", 0, 0, 0], ["Pt", "2c", "1/3", "2/3", 0.25], ["Ti", "2d", "2/3", "1/3", 0.25], ["O", "12i", 0.0103, 0.3318, 0.6227]], "relaxed_in": "r²SCAN+U (U = 1.7 eV on Mn and 1.4 eV on Ti)", "before_relaxation": {"source": "a calculated one from the Alexandria database", "space_group": "P-31c", "cell": {"a": 4.984, "c": 8.861}, "sites": [["Mn", "2b", 0, 0, 0], ["Pt", "2c", "1/3", "2/3", 0.25], ["Ti", "2d", "2/3", "1/3", 0.25], ["O", "12i", 0.0092, 0.3382, 0.6253]]}}, "notes_on_the_results": {"notes": ["Through its 6 O, Mn shares corners with 6 Pt and 6 Ti. Through its 6 O, Pt shares edges with 3 Ti, and corners with 6 Mn. Through its 6 O, Ti shares edges with 3 Pt, and corners with 6 Mn.", "The TiO₂ in the mixture lies 8 meV per atom below its usual form, which is in space group P4_2/mnm (COD 9001681).", "Occupations of the d shells' natural orbitals, out of 1 for each spin, with U = 1.7 eV on Mn and 1.4 eV on Ti: Mn, majority 0.99 × 3, 0.48 × 2 and minority 0.30 × 2, 0.15, 0.12 × 2; Ti, 0.29 × 2, 0.18 × 3 in both spins.", "The band gap is indirect, from a point near k = (0.49, −0.14, 0.44) to Γ. The least direct gap lies at a point near k = (0.26, 0.22, 0.47). Here k is in the reciprocal axes of the conventional cell."]}, "run_times": {"relaxation_and_ground_state": ["The learned potential PET-OMat, first guess at the structure, which DFT may not use (18 atoms): 9 s on 4 vCPUs (AMD EPYC).", "r²SCAN+U single point, 9 runs (18 atoms): from 13 s (144 k-points, light settings) to 31 s (192 k-points, spin-polarised, light settings) on 4 vCPUs (Intel Xeon), summing to 3.6 min.", "r²SCAN+U single point, 9 runs (spin-polarised): from 7 s (18 atoms, 144 k-points, light settings) to 49 s (72 atoms, 48 k-points, light settings) on 16 vCPUs, summing to 2.8 min.", "r²SCAN+U search for the lowest filling of the orbitals (18 atoms, 18 k-points, spin-polarised, light settings): 31 s on 4 vCPUs (Intel Xeon).", "r²SCAN+U relaxation (18 atoms, 144 k-points, spin-polarised, 6 steps): 20 s on 16 vCPUs (AMD EPYC).", "r²SCAN+U single point with band energies, 4 runs (18 atoms, 320 k-points, spin-polarised): from 11 s (bands at 42 k-points) to 16 s (bands at 102 k-points) on 16 vCPUs (AMD EPYC), summing to 52 s.", "r²SCAN+U single point with band energies (18 atoms, 48 k-points, bands at 15 k-points, spin-polarised): 20 s on 4 vCPUs (Intel Xeon).", "r²SCAN+U+SOC single point with band energies (18 atoms, 48 k-points, bands at 15 k-points): 9 s on 16 vCPUs (AMD EPYC).", "Together these used 85 vCPU-minutes."]}}